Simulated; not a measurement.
{"formula": "MgHfZr2", "space_group": "R3m", "property": "Bader charges", "method": {"name": "r²SCAN, with Bader's analysis of an all-electron density by linearised augmented plane waves (LAPW), on the structure that was relaxed by PAW", "program": "The DFT code, after a first analysis in the DFT code", "known_error": "LAPW is used since a first analysis by PAW showed a very flat density between the atoms. There a small change of the density can create, remove or multiply the electrons outside the atoms, and the DFT code warns that even a small error or strain can change an atom's charge by over 1 e. We give no figure for LAPW's own error, and these values are for one functional, one volume and one k-mesh, and for its default basis. A larger basis can still change or remove a faint maximum."}, "notes": ["A Bader charge is not an oxidation state: in a salt it's usually smaller, and in an alloy it also counts how the atoms share the space.", "Our own script averages the atoms' charges, and gives any maximum of the density on a bond between two like atoms of a non-metal or metalloid to those atoms.", "Electrons between the atoms, as in an electride, count as an atom's unless the density has a maximum there.", "The values leave out spin–orbit coupling."], "structure": {"cell": {"a": 3.181, "c": 31.61}, "sites": [["Mg", "3a", 0, 0, 0], ["Hf", "3a", 0, 0, 0.1664], ["Zr", "3a", 0, 0, 0.5801], ["Zr", "3a", 0, 0, 0.7525]], "relaxed_in": "r²SCAN", "starting_structure": "a calculated one from the Alexandria database"}, "values": {"mean_charges_e": {"Mg": 0.98, "Hf": 0.15, "Zr": -0.56}, "mean_basin_volumes_Å3": {"Mg": 12.2, "Hf": 21.7, "Zr": 29.2}}, "ground_state": {"method": "r²SCAN", "program": "dft", "energy_above_hull_meV_per_atom": 96, "magnetic_order": "none"}, "notes_on_the_results": {"notes": ["LAPW finds under 0.02 electrons per formula unit in maxima of the density that belong to no atom, but a small change of the density could enlarge them.", "A run by PAW on the same build, with a cutoff of 700 eV, has 0.01 electrons per formula unit outside the atoms, and the same charges within 0.01 e."]}, "run_times": {"this_property": ["r²SCAN single point with Bader charges (4 atoms, 2,646 k-points): 55 s on 4 vCPUs (Intel Xeon).", "r²SCAN all-electron LAPW single point with Bader charges (4 atoms, 2,646 k-points): 4.3 min on 4 vCPUs (Intel Xeon).", "r²SCAN single point with Bader charges (4 atoms, 2,646 k-points, 700 eV cutoff): 26 s on 4 vCPUs (Intel Xeon).", "Together these used 23 vCPU-minutes."]}}